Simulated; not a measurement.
{"formula": "C10H7Br2NO3S", "space_group": "P-1", "property": "orbital make-up of the electronic states", "method": {"name": "r²SCAN+rVV10, with Löwdin's projections of the states", "program": "our DFT code", "known_error": "In our tests on 61 crystals, our DFT code and VASP agreed within 0.05 eV on a centre and 1 point on a share nine times in ten, but another choice of orbitals often changes a share by 10 to 60% of itself, and typically moves a centre by 0.1 eV, or by 0.3 for an early metal's d and 0.7 for a metal's p."}, "notes": ["Our DFT code projects the states on free atoms' orbitals, made orthogonal by Löwdin's method, and our own script averages over energy, so counts and shares are approximate.", "A shell's centre is the mean energy of the middle 80% of its filled states, over all its element's atoms, and its marks are the means around their 10% and 90% points. Its count includes its share of the bonds, so a formally empty shell has one too.", "Energies are from the valence-band top, and states are counted down to −12 eV. A shell may have gaps between its marks, so its centre is a mean and needn't be a level. Weight in a distant band can pull a mark far out, and the centre too.", "The shares of the highest filled and the lowest empty state are means over any states that are degenerate with them. Those within 0.3 eV can differ, since a flatter band nearby can outweigh that state.", "The rest of the states lies in shells that aren't named, such as most elements' outer s, or in no orbital, as between the atoms.", "These states are calculated without spin–orbit coupling, which would split Br 4p.", "The remaining notes are on the crystal's structure and ground state.", "In a crystal of molecules, the gap in r²SCAN+rVV10 was typically 35 to 45% narrower than by G₀W₀ in our tests."], "caution": "Some of these results are doubtful; see the notes after them.", "values": {"filled_shells": {"C 2p": {"electrons_per_atom": 2.5, "centre_eV": -4.93, "lower_mark_eV": -9.1, "upper_mark_eV": -1.5}, "H 1s": {"electrons_per_atom": 0.7, "centre_eV": -4.34, "lower_mark_eV": -9.4, "upper_mark_eV": -1.9}, "O 2p": {"electrons_per_atom": 4.6, "centre_eV": -3.52, "lower_mark_eV": -6.8, "upper_mark_eV": -0.7}, "N 2p": {"electrons_per_atom": 3.5, "centre_eV": -5.77, "lower_mark_eV": -11.3, "upper_mark_eV": -1.0}, "S 3p": {"electrons_per_atom": 3.7, "centre_eV": -3.76, "lower_mark_eV": -8.0, "upper_mark_eV": -1.1}, "Br 4p": {"electrons_per_atom": 4.9, "centre_eV": -2.63, "lower_mark_eV": -6.1, "upper_mark_eV": -0.9}}, "shares_within_0.3_eV_of_the_valence_band_top_percent": {"C 2p": 54, "Br 4p": 37, "O 2p": 7, "S 3p": 1, "the rest": 1}, "shares_within_0.3_eV_of_the_conduction_band_bottom_percent": {"C 2p": 61, "O 2p": 23, "S 3p": 6, "Br 4p": 4, "N 2p": 1, "the rest": 5}, "shares_of_the_highest_filled_state_percent": {"C 2p": 54, "Br 4p": 37, "O 2p": 5, "N 2p": 1, "S 3p": 1, "the rest": 1}, "shares_of_the_lowest_empty_state_percent": {"C 2p": 61, "O 2p": 19, "S 3p": 9, "Br 4p": 4, "N 2p": 1, "the rest": 5}}, "structure": {"cell": {"a": 4.724, "b": 7.22, "c": 18.086, "alpha": 88.13, "beta": 89.3, "gamma": 72.58}, "sites": [["C", "2i", 0.0149, 0.4218, 0.3161], ["C", "2i", 0.0972, 0.72, 0.707], ["C", "2i", 0.1511, 0.7951, 0.7777], ["C", "2i", 0.1612, 0.2517, 1.0035], ["C", "2i", 0.1964, 0.7373, 0.5811], ["C", "2i", 0.2165, 0.8103, 0.649], ["C", "2i", 0.2377, 0.0818, 0.8831], ["C", "2i", 0.3079, 0.2376, 0.9277], ["C", "2i", 0.3431, 0.9528, 0.6803], ["C", "2i", 0.396, 0.0504, 0.8103], ["H", "2i", -0.0005, 0.1138, 0.8732], ["H", "2i", 0.0807, 0.6984, 0.0006], ["H", "2i", 0.2206, 0.1106, 0.0327], ["H", "2i", 0.2255, 0.3527, 0.0385], ["H", "2i", 0.2355, 0.3775, 0.8974], ["H", "2i", 0.2998, 0.942, 0.9137], ["H", "2i", 0.4516, 0.7972, 0.0663], ["O", "2i", 0.0975, 0.7465, 0.8394], ["O", "2i", 0.4057, 0.8826, 0.2071], ["O", "2i", 0.4522, 0.0653, 0.6493], ["N", "2i", 0.3023, 0.9358, 0.759], ["S", "2i", 0.0274, 0.556, 0.5895], ["Br", "2i", 0.1852, 0.5853, 0.263], ["Br", "2i", 0.3324, 0.8003, 0.4899]], "relaxed_in": "r²SCAN+rVV10", "starting_structure": "a measured one from the Crystallography Open Database"}, "ground_state": {"method": "r²SCAN+rVV10", "program": "our DFT code", "energy_above_hull_meV_per_atom": 297, "magnetic_order": "none"}, "notes_on_the_results": {"notes": ["What a shell has below the lowest energy that is counted, as in the 2s bands of N, O and F, is left out, so its count can be short. That limit may run through a band here, so the marks and centres of N 2p may depend on it.", "The remaining notes are on the crystal's structure and ground state.", "Its volume ends 7% smaller than in the measured structure from which it began. The calculation leaves out thermal and zero-point expansion."]}, "run_times": {"this_property": ["Our DFT code, r²SCAN+rVV10 single point with density of states (48 atoms, 72 k-points, 288-point k-mesh for the density of states): 3.1 min on 16 vCPUs (AMD EPYC)."]}}